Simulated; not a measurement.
{"formula": "Ni3B7O13Cl", "space_group": "F-43c", "property": "relaxed structure and formation energy", "method": {"name": "r²SCAN+U (U = 2.4 eV on Ni)", "program": "dft", "known_error": "On oxides and halides with a U in our tests, it missed measured formation enthalpies by 0.03 eV per atom and volumes by 1% on average. Its competing phases and elements may have used any of our builds. Put on one zero, their energies agreed within 0.13 meV per atom in nine of ten, but about one magnetic run in fifty ended in another state."}, "notes": ["A learned potential took the relaxation's first steps, and DFT finished it. No distortion of lower symmetry was looked for, except any that an order of spins or orbitals brings, so the crystal may be unstable against one.", "The hull is built from a list of measured and predicted phases of these elements, in the same method. Most of those were relaxed by a learned potential and then loosely by DFT, which in a few left the potential's cell as it was.", "The energies of the metals with a U, and of O₂, F₂ and Cl₂, each have a shift that is fitted to measured formation enthalpies.", "A label such as B1 counts that element's sites, in the structure's order.", "In our tests on oxides of divalent Mn or Ni, the gap in r²SCAN with a U was mostly too narrow, by up to 1.8 eV.", "r²SCAN+U can choose the wrong magnetic order, or give one to a crystal that really has none."], "caution": "Some of these results are doubtful; see the notes after them.", "values": {"formation_energy_eV_per_atom": -2.287, "energy_above_hull_meV_per_atom": 13, "band_gap_eV": 3.42, "gap_is_direct": true, "least_direct_gap_eV": 3.42, "density_g_per_cm3": 3.82, "volume_Å3_per_atom": 8.97, "magnetic_order": "antiferromagnetic", "kind_of_order_is_decided_in_this_method": true, "net_moment_μB_per_formula_unit": 0.0, "dimensions_of_bonding": 3, "is_polar": false, "nearest_neighbours_Å": {"B–O": 1.43, "Ni–O": 2.01, "Ni–Cl": 3.0}, "neighbours": {"Ni": "4 O at 2.01 Å and 2 Cl at 3.00 Å [NiO₄Cl₂ octahedron, uneven bonds, angles 84 to 96°]", "B1": "4 O at 1.46 Å", "B2": "4 O (3 at 1.43 and 1 at 1.67 Å)", "O1": "4 B at 1.67 Å", "O2": "2 B at 1.43 and 1.46 Å (116° apart) and 1 Ni at 2.01 Å", "Cl": "6 Ni at 3.00 Å"}, "shortest_distances_of_other_pairs_Å": {"Ni–B": 3.0}, "lowest_mixture_of_other_formulas": [{"formula": "NiB4O7", "space_group": "P6_522", "share_of_atoms": 0.5, "formation_energy_eV_per_atom": -2.418, "structure_is_from": "OQMD"}, {"formula": "NiB2O4", "space_group": "C2/c", "share_of_atoms": 0.438, "formation_energy_eV_per_atom": -2.258, "structure_is_from": "the Materials Project"}, {"formula": "NiCl2", "space_group": "R-3m", "share_of_atoms": 0.062, "formation_energy_eV_per_atom": -1.044, "structure_is_from": "the Materials Project"}], "energy_above_that_mixture_meV_per_atom": -24}, "measured": ["Measured on Ni3B7ClO13 (Pca21): volume 9.07 Å³/atom (diffraction)."], "structure": {"cell": {"a": 11.988}, "sites": [["Ni", "24c", 0, 0.25, 0.25], ["B", "24d", 0.25, 0, 0], ["B", "32e", 0.0805, 0.0805, 0.0805], ["O", "8a", 0, 0, 0], ["O", "96h", 0.0182, 0.0984, 0.1803], ["Cl", "8b", 0.25, 0.25, 0.25]], "relaxed_in": "r²SCAN+U (U = 2.4 eV on Ni)", "before_relaxation": {"source": "a calculated one from the Materials Cloud three-dimensional crystals database, as copied in the data set Massive Atomic Diversity", "space_group": "F-43c", "cell": {"a": 11.891}, "sites": [["Ni", "24c", 0, 0.25, 0.25], ["B", "24d", 0.25, 0, 0], ["B", "32e", 0.0808, 0.0808, 0.0808], ["O", "8a", 0, 0, 0], ["O", "96h", 0.0162, 0.0999, 0.1802], ["Cl", "8b", 0.25, 0.25, 0.25]]}}, "notes_on_the_results": {"notes": ["Through its 4 O and 2 Cl, Ni shares corners with 10 Ni (Ni–Cl–Ni 90 to 180°) and 8 B. Through its 4 O, B1 shares corners with 4 Ni and 4 B (B–O–B 116°). Through its 4 O, B2 shares corners with 3 Ni and 6 B (B–O–B 109 to 116°).", "The formation energy is relative to Ni's fitted energy, α-rhombohedral B, O₂'s fitted energy and Cl₂'s fitted energy.", "The crystal lies 13 meV per atom above another structure of this formula, in space group Pca2_1. That structure has a formation energy of −2.300 eV per atom and 9.1 Å³ per atom, and is listed with 96 atoms in its primitive cell. On its own mesh of k-points, that structure's gap is 3.4 eV in r²SCAN+U (a full calculation may find another magnetic order, and a gap that differs by about 1 eV). The Materials Project or the COD lists a sample in that space group.", "Occupations of the d shells' natural orbitals, out of 1 for each spin, with U = 2.4 eV on Ni: Ni, majority 1.00 × 4, 0.99 and minority 1.00 × 3, 0.15, 0.06.", "The electrons with a U may settle in several states, and this is the lowest that a search found in this cell.", "The band gap is direct, at Γ."]}, "run_times": {"relaxation_and_ground_state": ["The learned potential PET-OMat, first guess at the structure, which DFT may not use (48 atoms): 16 s on 4 vCPUs (AMD EPYC).", "r²SCAN+U single point, 7 runs (48 atoms): from 13 s (3×3×3 k-mesh, light settings) to 2.9 min (3×3×3 k-mesh, spin-polarised) on 4 vCPUs (AMD EPYC), summing to 8.2 min.", "r²SCAN+U single point, 13 runs (spin-polarised, light settings): from 11 s (48 atoms, 16 k-points) to 33 s (96 atoms, 16 k-points) on 16 vCPUs (AMD EPYC), summing to 4.4 min.", "r²SCAN+U search for the lowest filling of the orbitals (48 atoms, 2×2×2 k-mesh, spin-polarised, light settings): 70 s on 16 vCPUs (AMD EPYC).", "r²SCAN+U search for the lowest filling of the orbitals (48 atoms, 2×2×2 k-mesh, spin-polarised, light settings): 31 s on 4 vCPUs (AMD EPYC).", "r²SCAN+U relaxation, 4 runs (48 atoms, spin-polarised): from 25 s (5×5×5 k-mesh, 2 steps) to 2.1 min (5×5×5 k-mesh, 4 steps) on 16 vCPUs (AMD EPYC), summing to 4.3 min.", "r²SCAN+U single point with band energies, 2 runs (48 atoms, 5×5×5 k-mesh, spin-polarised): 52 s (bands at 3 k-points) and 71 s (bands at 43 k-points) on 16 vCPUs (AMD EPYC).", "Together these used 3.8 vCPU-hours."]}}